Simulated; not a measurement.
{"formula": "ZrCoIn5", "space_group": "P4/mmm", "property": "relaxed structure and formation energy", "method": {"name": "r²SCAN", "program": "dft", "known_error": "On alloys and other crystals with few anions or none in our tests, it missed measured formation enthalpies by 0.05 eV per atom and volumes by 1.5% on average. Its competing phases and elements may have used any of our builds. Put on one zero, their energies agreed within 0.13 meV per atom in nine of ten, but about one magnetic run in fifty ended in another state."}, "notes": ["A learned potential took the relaxation's first steps, and DFT finished it. No distortion of lower symmetry was looked for, except any that an order of spins or orbitals brings, so the crystal may be unstable against one.", "The hull is built from a list of measured and predicted phases of these elements, in the same method. Most of those were relaxed by a learned potential and then loosely by DFT, which in a few left the potential's cell as it was.", "In our tests the cohesive energies of 22 transition metals missed by 0.4 eV per atom on average, and a compound carries its elements' errors in proportion.", "The states at the Fermi level are averaged over about 0.1 eV.", "A label such as In1 counts that element's sites, in the structure's order.", "The formation energy is relative to ω-Zr (lower in r²SCAN than its usual form), ferromagnetic fcc Co (lower in r²SCAN than its usual form) and tetragonal In.", "Our list of phases has no other structure of this formula, so none was compared.", "r²SCAN puts the magnetic metals Cr, Fe and Co too low in energy beside many of their compounds, so one that has been made can seem unstable, most of all where that element is among its competing phases. In our tests, the formation energies of CoSb, Co₂P, Zr₂Co, HfCo₂, FeGe, FeSi and Cr₃Si lay about 0.1 to 0.2 eV per atom above measured ones, but those of Pt's alloys with Cr or Fe (CrPt₃, FePt, FePt₃ and Fe₃Pt) lay about as far below."], "values": {"formation_energy_eV_per_atom": -0.168, "energy_above_hull_meV_per_atom": 42, "cohesive_energy_eV_per_atom": 3.37, "band_gap_eV": 0.0, "states_at_fermi_level_per_eV_per_atom": 0.4, "unenhanced_sommerfeld_coefficient_mJ_per_K2_per_mol_of_atoms": 0.93, "density_g_per_cm3": 8.26, "volume_Å3_per_atom": 20.81, "magnetic_order": "none", "dimensions_of_bonding": 3, "is_polar": false, "nearest_neighbours_Å": {"Co–In": 2.66, "In–In": 2.89, "Zr–In": 3.14}, "neighbours": {"Zr": "12 In (8 at 3.14 and 4 at 3.16 Å) [cuboctahedron]", "Co": "8 In at 2.66 Å [cube]", "In1": "8 In at 3.14 Å and 4 Zr at 3.16 Å [cuboctahedron]", "In2": "2 Co at 2.66 Å, 7 In (1 at 2.89, 2 at 3.14 and 4 at 3.16 Å) and 2 Zr at 3.14 Å"}, "shortest_distances_of_other_pairs_Å": {"Zr–Co": 3.66}, "lowest_mixture_of_other_formulas": [{"formula": "ZrIn6", "space_group": "P6_3/mmc", "share_of_atoms": 0.8, "formation_energy_eV_per_atom": -0.219, "structure_is_from": "our own calculations"}, {"formula": "Co2ZrIn", "space_group": "Fm-3m", "share_of_atoms": 0.114, "formation_energy_eV_per_atom": -0.304, "structure_is_from": "the Materials Project"}, {"formula": "Co", "share_of_atoms": 0.086}], "energy_above_that_mixture_meV_per_atom": 42}, "structure": {"cell": {"a": 4.463, "c": 7.311}, "sites": [["Zr", "1a", 0, 0, 0], ["Co", "1b", 0, 0, 0.5], ["In", "1c", 0.5, 0.5, 0], ["In", "4i", 0, 0.5, 0.3024]], "relaxed_in": "r²SCAN", "before_relaxation": {"source": "a calculated one from the Open Quantum Materials Database", "space_group": "P4/mmm", "cell": {"a": 4.509, "c": 7.355}, "sites": [["Zr", "1a", 0, 0, 0], ["Co", "1b", 0, 0, 0.5], ["In", "1c", 0.5, 0.5, 0], ["In", "4i", 0, 0.5, 0.3015]]}}, "notes_on_the_results": {"notes": ["The relaxed crystal is itself among the listed phases, one built by analogy with a form of ZrCoGa₅.", "No lower state came from starting with parallel or opposed spins."]}, "run_times": {"relaxation_and_ground_state": ["The learned potential PET-OMat, first guess at the structure, which DFT may not use (7 atoms): 11 s on 4 vCPUs (AMD EPYC).", "r²SCAN single point, 10 runs: from 8 s (7 atoms, 216 k-points, light settings) to 38 s (14 atoms, 128 k-points, spin-polarised, light settings) on 4 vCPUs (AMD EPYC), summing to 3.3 min.", "r²SCAN relaxation (7 atoms, 294 k-points, 5 steps): 16 s on 4 vCPUs (AMD EPYC).", "r²SCAN relaxation (7 atoms, 640 k-points, 4 steps): 10 s on 16 vCPUs (AMD EPYC).", "r²SCAN single point with band energies (7 atoms, 294 k-points, bands at 160 k-points): 13 s on 4 vCPUs (AMD EPYC).", "Together these used 19 vCPU-minutes."]}}